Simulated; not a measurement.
{"formula": "LiTa3O8", "space_group": "P2_1/c", "property": "band gap", "method": {"name": "HSE06, without phonons or spin–orbit coupling, but for the values that name the coupling", "program": "dft"}, "notes": ["HSE06's band edges were sought on its k-mesh, at points where the ground state's bands lie at or near their edges, and where its own levels pointed to a narrower gap. So a place that symmetry doesn't fix is usually taken from those bands, and is only rough.", "The change that spin–orbit coupling makes to the gap is from HSE06 made self-consistent with it.", "Coordinates of k are in the reciprocal axes of the conventional cell."], "values": {"band_gap_eV": 5.25, "gap_type": "indirect", "valence_top_at": "Γ", "conduction_bottom_at": "near k = (0, 0.31, 0)", "least_direct_gap_eV": 5.32, "least_direct_gap_at": "near k = (0, 0.14, 0)", "band_gap_with_spin_orbit_eV": 5.21, "least_direct_gap_with_spin_orbit_eV": 5.29}, "structure": {"cell": {"a": 7.463, "b": 5.045, "c": 15.269, "beta": 107.26}, "sites": [["Li", "4e", 0.237, 0.2438, 0.0786], ["Ta", "4e", 0.0105, 0.7405, 0.1627], ["Ta", "4e", 0.2517, 0.7431, 0.4225], ["Ta", "4e", 0.498, 0.7387, 0.1666], ["O", "4e", 0.0005, 0.0634, 0.0983], ["O", "4e", 0.0854, 0.5882, 0.7844], ["O", "4e", 0.1477, 0.0652, 0.4513], ["O", "4e", 0.2345, 0.6003, 0.1545], ["O", "4e", 0.2769, 0.085, 0.8455], ["O", "4e", 0.3544, 0.6059, 0.5392], ["O", "4e", 0.4182, 0.0669, 0.2182], ["O", "4e", 0.4605, 0.5785, 0.8985]], "relaxed_in": "r²SCAN", "starting_structure": "a calculated one from the Materials Cloud three-dimensional crystals database, as copied in the data set Massive Atomic Diversity"}, "ground_state": {"method": "r²SCAN", "program": "dft", "energy_above_hull_meV_per_atom": 0, "band_gap_eV": 4.17, "band_gap_with_spin_orbit_eV": 4.13, "magnetic_order": "none"}, "notes_on_the_results": {"on_the_method": {"known_error": "In our tests on 35 oxides of early transition metals to which it gave over 4 eV, HSE06's gap was always wider than the measured one, mostly an edge of absorption, by 1.0 eV on average."}}, "run_times": {"this_property": ["HSE06 single point with band energies, 2 runs (48 atoms): 23 s (8 k-points, bands at 2 k-points) and 75 s (12 k-points, bands at 3 k-points) on 16 vCPUs (AMD EPYC).", "HSE06+SOC single point with band energies (48 atoms, 8 k-points, bands at 2 k-points): 7.8 min on 8 vCPUs (AMD EPYC).", "Together these used 89 vCPU-minutes."]}}